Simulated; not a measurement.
{"formula": "CaFeV(P2O7)2", "space_group": "P1", "property": "refractive index and optical absorption", "method": {"name": "r²SCAN+U by independent particles, moved to HSE06's gap, without excitons, local fields, phonons or spin–orbit coupling", "program": "dft", "known_error": "We have no test on magnets, and in our tests on 54 other crystals with direct gaps over 1.2 eV, it missed the refractive index measured below the gap by 3% on average."}, "notes": ["In a magnet one shift for all transitions is crude, and those within an ion's own shell, which colour many such crystals, are missing.", "The onsets share the error of HSE06's gap. In our tests on 44 magnetic insulators of 3d metals, HSE06 missed the measured gap, mostly an edge of absorption, by 0.7 eV on average, and was usually too wide.", "Coordinates of k are in the reciprocal axes of the conventional cell.", "The remaining notes are on the crystal's structure and ground state.", "In our tests on oxides, the gap in r²SCAN with a U missed measured ones by 0.5 eV on average, and was about as often too wide as too narrow.", "r²SCAN+U can choose the wrong magnetic order, or give one to a crystal that really has none."], "caution": "The crystal's structure or ground state is in some doubt; see the notes after the results.", "values": {"refractive_index_at_long_wavelengths": 1.7, "electronic_permittivity": 2.9, "refractive_index_at_589_nm": 1.74, "refractive_index_at_589_nm_by_polarisation": {"at 45° from b": 1.71, "at 48° from b": 1.73, "at 44° from a": 1.77}, "birefringence_at_long_wavelengths": 0.049, "birefringence_at_589_nm": 0.06, "abbe_number": null, "onset_of_direct_absorption_at_1_per_μm_eV": 2.61, "onset_above_band_gap_eV": 0.03, "onset_of_direct_absorption_at_10_per_μm_eV": 4.5, "direct_absorption_at_589_nm_per_μm": 0, "efficiency_of_an_ideal_solar_cell_0.5_μm_thick_by_direct_absorption_percent": 7.4}, "structure": {"cell": {"a": 4.842, "b": 7.149, "c": 7.947, "alpha": 89.17, "beta": 88.82, "gamma": 73.11}, "sites": [["Ca", "1a", -0.0103, -0.0062, 0.0139], ["Fe", "1a", 0.012, 0.0052, 0.5646], ["V", "1a", 0.5688, 0.4749, 0.0732], ["P", "1a", 0.025, 0.6168, 0.8318], ["P", "1a", 0.1817, 0.2548, 0.2743], ["P", "1a", 0.4067, 0.2294, 0.7636], ["P", "1a", 0.5721, 0.8573, 0.3305], ["O", "1a", 0.0679, 0.2372, 0.4486], ["O", "1a", 0.1903, 0.6453, 0.9895], ["O", "1a", 0.1914, 0.1093, 0.7774], ["O", "1a", 0.235, 0.4529, 0.7198], ["O", "1a", 0.3642, 0.0345, 0.2143], ["O", "1a", 0.3749, 0.3855, 0.2626], ["O", "1a", 0.4009, 0.8448, 0.4887], ["O", "1a", 0.5454, 0.231, 0.9355], ["O", "1a", 0.6236, 0.1678, 0.6238], ["O", "1a", 0.6334, 0.6902, 0.2104], ["O", "1a", 0.7598, 0.5554, 0.8751], ["O", "1a", 0.8453, 0.9192, 0.3553], ["O", "1a", 0.9497, 0.293, 0.1392], ["O", "1a", 0.9527, 0.8107, 0.738]], "relaxed_in": "r²SCAN+U (U = 2.5 eV on Fe and 1 eV on V)", "starting_structure": "a calculated one from the Alexandria database"}, "ground_state": {"method": "r²SCAN+U", "program": "dft", "energy_above_hull_meV_per_atom": 18, "magnetic_order": "ferrimagnetic", "kind_of_order_is_decided_in_this_method": false}, "notes_on_the_results": {"notes": ["Every transition is moved up by 1.22 eV, which makes the least direct gap 2.59 eV, as in HSE06. That is also its band gap, to within 0.02 eV.", "The transition across r²SCAN+U's least direct gap, at a point near k = (0.49, 0.21, −0.28), is forbidden or nearly so: its Kane energy 2|p|²/m is under 0.01 eV. No transition at that point up to 3.0 eV higher has a mean Kane energy of 1 eV.", "Some polarisation reaches 1 per μm at 2.60 eV, and at 2.97 eV all of them do, a spread of 0.38 eV. The first polarisation lies at 42° from c and the last at 32° from a, 46° apart. In between, the strongest absorption falls back to 0.65 per μm, at 2.84 eV.", "Up to 10 eV, the mean ε₂, smoothed, has peaks of 1.0 at 4.6 eV, 1.0 at 5.3 eV and 0.98 at 6.5 eV.", "The mean index rises by 0.0637 from 656 to 486 nm, for an Abbe number of 11.6, which doesn't count, since the crystal absorbs at or near those wavelengths.", "Sunlight (AM1.5G) offers 5.3 mA/cm² above the band gap of 2.58 eV, of which a film 500 nm thick on a mirror, with no reflection at its front, absorbs 3.6. With only the radiative loss of a perfect absorber with that gap, a film's efficiency would be 7.4%.", "The remaining notes are on the crystal's structure and ground state.", "The magnetic order is undecided, since the lowest states are too close to rank with confidence."]}, "run_times": {"this_property": ["HSE06 single point with band energies (21 atoms, 32 k-points, bands at 6 k-points, spin-polarised): 2.5 min on 16 vCPUs (AMD EPYC).", "r²SCAN+U single point with independent-particle optics, 2 runs (21 atoms, 160 k-points, spin-polarised): 2.7 min (1 k-point for the optics, 42 empty bands) and 18 min (74 empty bands) on 16 vCPUs (AMD EPYC).", "Together these used 6.3 vCPU-hours."]}}